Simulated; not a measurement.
{"formula": "BaCu2SiSe3S", "space_group": "P1", "property": "large polarons", "method": {"name": "r²SCAN+rVV10, by Fröhlich's model and Feynman's solution of it, from the band masses, the Born charges and the vibrations at Γ, with the response to a field in r²SCAN", "program": "dft", "known_error": "In our tests on six simple semiconductors and halides, the electrons' coupling lay within 20% of the value that follows from measurements in five (listed by Devreese, arXiv:cond-mat/0004497) and was half of it in CuCl (whose measured phonon we took from memory), and holes, edges of d or f bands and compounds of Pb, Bi or Po weren't tested."}, "notes": ["Spin–orbit coupling is left out. Where an edge is made of the levels of Se, other than s levels, it can change that carrier's mass severalfold, and the other values change with the mass.", "Masses are in electron masses, at the polar phonons' energy from each band edge, and α is the Fröhlich coupling. The model leaves out short-range forces, which can trap a carrier whatever its α.", "Here k is in the reciprocal vectors of the cell that is given.", "The remaining notes are on the crystal's structure and ground state.", "r²SCAN+rVV10 puts Cu's and Ag's filled d levels too high, so such a compound's gap is typically 0.6 to 1.1 eV too narrow, and can close."], "caution": "Some of these results are doubtful; see the notes after them.", "structure": {"cell": {"a": 6.351, "b": 6.191, "c": 6.464, "alpha": 78.85, "beta": 61.42, "gamma": 59.36}, "sites": [["Ba", "1a", 0, 0, 0], ["Cu", "1a", 0.4793, 0.2939, 0.5899], ["Cu", "1a", 0.3563, 0.7607, 0.3966], ["Si", "1a", -0.0136, 0.5081, 0.516], ["Se", "1a", 0.3698, 0.4806, 0.1876], ["Se", "1a", 0.5993, 0.852, 0.513], ["Se", "1a", 0.9336, 0.1719, 0.5038], ["S", "1a", 0.0267, 0.5196, 0.8213]], "relaxed_in": "r²SCAN+rVV10", "starting_structure": "a calculated one from the Open Quantum Materials Database"}, "values": {"electron_frohlich_coupling": null, "electron_polaron_binding_meV": null, "electron_polaron_mass_m_e": null, "hole_frohlich_coupling": null, "hole_polaron_binding_meV": null, "hole_polaron_mass_m_e": null, "mean_longitudinal_polar_phonon_meV": null}, "ground_state": {"method": "r²SCAN+rVV10", "program": "dft", "energy_above_hull_meV_per_atom": 51, "magnetic_order": "none"}, "notes_on_the_results": {"notes": ["A polar vibration is so soft that the coupling depends on small errors in the forces. The lowest polar one lies at 20 cm⁻¹, and its kinetic energy is 68% Cu and 19% Se. Adding (2.5 meV)² to the square of each vibration's energy changes the coupling by more than our limit of 8%.", "ε∞ is 6.39 and ε₀ is 13.5, and 1/ε∞ − 1/ε₀, as a mean over directions, is 0.0803. The longitudinal polar modes that screen most lie between 3 and 52 meV. One mean stands for them only roughly. Of all this, only ε∞ counts as a value.", "Electrons, at the zone-boundary point k = (0, 0.5, −0.5): the conductivity mass is 0.43, and α uses ⟨√m⟩² = 0.43. Summed over the polar modes, α is 1.99, and with a mean phonon of 12 meV the length √(ħ/2mω) is 26.8 Å. The polaron is bound by 25.0 meV, and its mass is 0.64. None of these numbers for the electrons counts as a value, since they rest on that soft vibration.", "Holes, at the zone-boundary point k = (0, 0.5, −0.5): the conductivity mass is 0.90, and α uses ⟨√m⟩² = 0.99. Summed over the polar modes, α is 3.13, and with a mean phonon of 12 meV the length √(ħ/2mω) is 18.0 Å. The polaron is bound by 38.9 meV, and its mass is 1.8. By direction and band, the masses run from about 0.50 to 1.7 or more, so one mass stands for them only roughly. None of these numbers for the holes counts as a value, since they rest on that soft vibration.", "The lowest vibration at Γ, at 20 cm⁻¹, is too near zero to tell whether the crystal would distort.", "With so narrow a calculated gap, ε∞ and a light band's mass can be far off, and the polarons' values with them.", "The remaining notes are on the crystal's structure and ground state.", "The crystal's relaxation moved far from the starting structure."]}, "run_times": {"this_property": ["r²SCAN+rVV10 finite-difference Γ-point phonons with their ground state (8 atoms, 5×5×5 k-mesh): 4.4 min on 16 vCPUs (Intel Xeon).", "r²SCAN DFPT permittivity and Born charges with their ground state (8 atoms, 5×5×5 k-mesh, further k-points of its own for the field's response): 53 s on 16 vCPUs (AMD EPYC).", "r²SCAN+rVV10 single point with band energies (8 atoms, 4×4×4 k-mesh, bands at 189 k-points): 26 s on 16 vCPUs (Intel Xeon).", "Together these used 91 vCPU-minutes."]}}